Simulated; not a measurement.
{"formula": "MnRh2Te2Se2", "space_group": "C2/m", "property": "Bader charges", "method": {"name": "r²SCAN, with Bader's analysis of the density", "program": "our DFT code", "known_error": "In our tests on over 100 crystals, our DFT code's and VASP's mean charges of an element differed by 0.01 e in the median, and by about 0.3 e at most, in perchlorates, where our DFT code's match a calculation with all the electrons."}, "notes": ["A Bader charge is not an oxidation state: in a salt it's usually smaller, and in an alloy it also counts how the atoms share the space.", "Our own script averages the atoms' charges, and gives any maximum of the density on a bond between two like atoms of a non-metal or metalloid to those atoms.", "Electrons between the atoms, as in an electride, count as an atom's unless the density has a maximum there.", "The values leave out spin–orbit coupling.", "The remaining notes are on the crystal's structure and ground state.", "r²SCAN can give a metal moments that are too large, or that the real one lacks, and can choose the wrong order."], "caution": "The crystal's structure or ground state is in some doubt; see the notes after the results.", "values": {"mean_charges_e": {"Mn": 1.11, "Rh": 0.0, "Te": 0.08, "Se": -0.63}, "mean_basin_volumes_Å3": {"Mn": 12.1, "Rh": 16.9, "Te": 28.4, "Se": 24.3}}, "structure": {"cell": {"a": 12.92, "b": 3.854, "c": 6.927, "beta": 118.65}, "sites": [["Mn", "2a", 0, 0, 0], ["Rh", "4i", 0.248, 0, 0.2476], ["Te", "4i", 0.1355, 0, 0.4819], ["Se", "4i", 0.3663, 0, 0.0315]], "relaxed_in": "r²SCAN", "starting_structure": "a calculated one from the Open Quantum Materials Database"}, "ground_state": {"method": "r²SCAN", "program": "our DFT code", "energy_above_hull_meV_per_atom": 46, "magnetic_order": "antiferromagnetic"}, "notes_on_the_results": {"notes": ["The remaining notes are on the crystal's structure and ground state.", "The ground state's bands, in r²SCAN, touch or overlap only slightly, and that functional can close a real gap."]}, "run_times": {"this_property": ["Our DFT code, r²SCAN single point with Bader charges (14 atoms, 336 k-points, spin-polarised): 92 s on 16 vCPUs (AMD EPYC)."]}}